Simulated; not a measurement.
{"fragment": "cyclo[CCCHCHCHCH]", "formula": "C6H4", "face": "TiSi(210)", "about": "Part of a network of reactions for the thermal atomic layer deposition of TiSi on itself. The slab was cut from the crystal at rev-vdW-DF2's lattice (a = 6.520, b = 3.632, c = 4.994 Å), and is 8.2 Å thick, with its lowest 56% of atoms held and Si outermost. In rev-vdW-DF2 it had the lowest surface energy of 38 endings of 9 low-index faces that aren't polar, each in its smallest cell, at chemical potentials midway between those of the film's equilibria with its two neighbouring solids. In rev-vdW-DF2's tests of this slab with Cl, CO and an adatom, a finer k-mesh than the energies' moved an energy of adsorption by up to 0.005 eV (0.3%), a wider cell (where the site was the same) by 0.006 eV (0.4%), and more held layers by 0.03 eV (1.6%), where the percentages are of those energies' mean size.", "method": "Plane-wave PAW DFT. rev-vdW-DF2 made the structures and vibrations, from starts that learned potentials proposed, and r²SCAN+rVV10, optB88-vdW and RPBE are single points on those structures. optB88-vdW is close kin to rev-vdW-DF2, so their agreement shows little, and RPBE has no dispersion, so it binds large fragments too weakly. A star marks what is adsorbed. Each fragment is alone in its cell on a clean face, where a film that grows is crowded and rough. Energies are electronic, with no zero-point energy unless they say so. The slab is Ti32Si32, with its lowest 36 atoms held, in a cell of 0.97 nm² by 25 Å, with a dipole correction. Its k-mesh is 2×2 shifted for structures and 3×3 shifted for energies, which are extrapolated from a Gaussian smearing of 0.2 eV. Each energy had a search for lower electronic states. rev-vdW-DF2's also tested for a magnet, and the other methods have spin only where it found one. Free molecules and solids were relaxed in rev-vdW-DF2 too, in cells and meshes of their own, and each method has one cutoff for them and the slab. Atoms count as bonded within 1.22 times the sum of their covalent radii plus 0.1 Å, and hollows of different stacking aren't told apart. Wavenumbers are with the slab held still, so by the reduced mass the stretch of a bond to one of its atoms is too low, by up to about half where that atom is much the lighter.", "search": "The learned potential PET-MAD relaxed 112 starts, which were made by docking it at random sites. It then tried 96 changes to the lowest. Another learned potential relaxed 144 more starts. DFT relaxed 5 of the proposed structures.", "known_errors": ["Against 9 binding energies of H, O and small molecules on Ru, Rh and Ir, derived from measurements, the mean absolute error was 0.33 eV (29% of the mean size) in rev-vdW-DF2, 0.49 (43%) in r²SCAN+rVV10, 0.33 (29%) in optB88-vdW and 0.29 (25%) in RPBE. In rev-vdW-DF2, all of them were too strong. RPBE's error is mostly that of NH₃ and two alkanes, which it binds too weakly or not at all. In rev-vdW-DF2, 7 differences between them of over 0.2 eV (0.61 on average) were 25% off, and 100% had the right sign. So rev-vdW-DF2 missed our pass mark (0.2 eV and 25%, with differences under 50% off and 85% right in sign). Trends between faces are barely tested. No measured case had a halogen, a precursor or a large ligand, or was on Mo or a compound.", "A random 75 early fragments were searched again, about three times as hard and from another seed. In rev-vdW-DF2 that found a state over 0.1 eV lower (3% of a mean formation energy) in 6 of them, by at most 0.8 eV. The larger ones among them had had about 50 to 65 starts on PET-MAD, where later ones have 112."], "first_starts_that_became_something_else_on_PET-MAD": {"cyclo[CCCCHCHCH]* + H*": 1}, "formation_energy_eV": {"reaction": "6 CH4(g) → cyclo[CCCHCHCHCH]* + 10 H2(g)", "rev-vdW-DF2": 6.7, "r²SCAN+rVV10": 7.68, "optB88-vdW": 6.65, "RPBE": 8.41, "range": "1.76 eV, 24% of their mean size (1.03 eV without RPBE)", "signs": "agree"}, "in_rev-vdW-DF2": {"bonded": "C to 1 Si and 2 Ti (×2)", "bonds_to_the_slab_Å": {"C1–Si(s)": [2.1], "C1–Ti(s)": [2.21, 2.45], "C2–Si(s)": [1.96], "C2–Ti(s)": [2.35, 2.48]}, "own_bonds_Å": {"C1–C2": 1.44, "C2–C3": 1.44, "C3–C5": 1.37, "C5–C7": 1.42, "C1–C9": 1.44, "C7–C9": 1.37}, "bader_charge_e": -1.5, "bader_charges_e": {"C1": -0.73, "C2": -0.84, "C3": -0.01, "C5": -0.01, "C7": -0.01, "C9": -0.02}, "work_function_eV": {"clean": 4.59, "with_it": 3.93}, "d_band_centre_of_the_bonded_atoms_when_clean_eV": 1.05, "largest_move_of_a_slab_atom_Å": 0.15, "wavenumbers_cm-1": "57 98 127 193 230 266 386 408 611 629 657 709 815 902 931 956 972 1020 1085 1153 1198 1254 1366 1403 1484 1562 3048 3058 3083 3097", "poses_and_their_eV_above_it_on_the_structures_mesh": [["C to 1 Si and 2 Ti (×2)", 0.0], ["C to 1 Si and 2 Ti (×2)", 0.11], ["C to 1 Si and 2 Ti (×2)", 0.14], ["C to 1 Ti; C to 1 Si and 2 Ti", 0.18], ["C to 2 Ti; C to 1 Si and 1 Ti", 0.19]], "structure_Å": "C1 0.00 0.00 0.98; C2 0.84 1.16 1.11; C3 1.47 1.42 2.37; H4 2.15 2.27 2.45; C5 1.25 0.62 3.46; H6 1.75 0.82 4.41; C7 0.35 -0.48 3.36; H8 0.13 -1.08 4.24; C9 -0.24 -0.78 2.16; H10 -0.93 -1.63 2.10; Si(s) -0.63 -1.06 -0.71; Ti(s) 1.70 0.07 -0.78; Ti(s) -1.20 1.34 -0.31; Si(s) 0.99 2.70 -0.09"}, "run_times": ["a search for a fragment's poses with the learned potential PET-MAD (74 atoms): 593 s on 16 vCPUs (Intel Xeon).", "relaxations with a learned potential, and not DFT (74 atoms): 23 s on one shared H100.", "rev-vdW-DF2 relaxation of a slab, 6 runs (64 to 74 atoms): 52 to 387 s each on 16 vCPUs (AMD EPYC, Intel Xeon).", "rev-vdW-DF2 single point on a slab, with a search for lower electronic states, 3 runs (64 to 74 atoms): 60 to 300 s each on 16 vCPUs (AMD EPYC, Intel Xeon).", "r²SCAN+rVV10 single point on a slab, with a search for lower electronic states, 2 runs (64 to 74 atoms): 142 to 346 s each on 16 vCPUs (Intel Xeon).", "optB88-vdW single point on a slab, with a search for lower electronic states, 2 runs (64 to 74 atoms): 72 to 87 s each on 16 vCPUs (AMD EPYC, Intel Xeon).", "RPBE single point on a slab, with a search for lower electronic states, 2 runs (64 to 74 atoms): 32 to 55 s each on 16 vCPUs (Intel Xeon).", "rev-vdW-DF2 force constants of an adsorbate by finite differences in the DFT code, 2 runs (74 atoms): 576 to 908 s each on 16 vCPUs (Intel Xeon)."]}